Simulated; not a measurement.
{"material": "amorphous SiO₂/largely crystalline HfO₂ with an oxide layer of 50% Ca and 50% La, at 3.6×10¹⁴ cations/cm²", "family": "thinner and thicker dipole layers between amorphous silica and largely crystalline hafnia", "design": {"dopant": "Ca", "codopant": "La", "share": 50, "cations": 4}, "added_cations_1e14_per_cm2": {"Ca": 1.81, "La": 1.81}, "method": "Learned potentials made this structure. NEP89 quenched the two films, and PET-MAD relaxed them, and then, with every mass set to 25 u, melted the middle of the stack at 5000 K, held it at 3200 K for 4.5 ps, cooled it to 1400 K in 9 ps and then to 100 K, and relaxed it. r²SCAN at 500 eV (PAW, Γ point, dipole correction) then relaxed it for up to 12 steps, towards 0.12 eV/Å. Atoms tagged 0 stayed where the potentials put them, and those tagged 2 moved as one body. The undoped stacks' and crystalline oxides' values were calculated beforehand in the DFT code, with the same PAW files. A threshold shift is the vacuum step of a blank, which is the same stack with a layer of HfO₂, less this stack's. The blank's layer has as many cations as this one. What HSE06 adds to the blank is taken from a blank with eight. No cell was tested for whether bonds still join the silica to the hafnia.", "check_against_measurements": "At this dose the method failed its check. With La, Al and Y, mean shifts from the blank were 0.165 V off, where predicting no shift gives 0.166, though the three came out in the measured order. From the stack with no layer, which wasn't the check's zero, they were 0.05 V off. The measured values were interpolated or scaled from other doses, and the other elements and quantities are unchecked at this one. No measured shift was compared for Ca. Measured with La alone, in other stacks: −55 mV for each 10¹⁴/cm² (Suarez-Segovia et al., IEEE Electron Device Letters), and −0.35 V from a cap of unknown dose (Sato et al., VLSI Symposium 2008).", "limits": "There is no silicon channel, gate metal or fixed charge, and the layer was put at the interface by hand. The potentials have no explicit long-range electrostatics. PET-MAD's energies favour large dipoles more than r²SCAN's do, so it probably exaggerates differences between layers. The slab's free faces can set its gap. The melt's height is fixed by an assumed volume for each oxide, which the added thickness mostly repeats.", "note": "This is one small glass. Its step scatters from glass to glass by 0.6 to 1.2 V, depending on the layer, so only the mean of many is a prediction. A state's shares are as the DFT code divides it among the atoms, and another division would give other shares.", "zero_of_the_shifts": "The blank only adds HfO₂ to HfO₂, which should shift nothing, yet its vacuum step lies 0.21 ± 0.05 V from that of the stack with no layer, for an unknown cause. So the zero of these shifts is unsure by about that much, and those from the blank were mostly more negative than the measured ones.", "threshold_shift_of_all_cells_V": {"mean": -0.35, "standard_error": 0.078, "cells": 127, "mean_from_the_stack_with_no_layer": -0.136}, "r2SCAN": {"vacuum_step_hafnia_less_silica_eV": -1.885, "slab_gap_eV": 3.542, "highest_filled_state_shares": {"O": 0.95, "Si": 0.0, "Hf": 0.04, "La": 0.01, "Ca": 0.0}, "lowest_empty_state_shares": {"O": 0.41, "Si": 0.0, "Hf": 0.46, "La": 0.05, "Ca": 0.08}, "threshold_shift_V": 1.225, "largest_force_left_eV_per_angstrom": 0.083, "dopants": {"Ca": {"effective_coordination_number": 5.22, "oxygen_bond_angstrom": 2.346, "share_of_its_oxygens_on_Si": 0.5, "share_of_its_oxygens_on_Hf": 0.67}, "La": {"effective_coordination_number": 4.55, "oxygen_bond_angstrom": 2.407, "share_of_its_oxygens_on_Si": 0.42, "share_of_its_oxygens_on_Hf": 0.67}}, "Si_O_Si_bridges": 42, "oxygens_on_one_Si": 12, "O_O_bonds": 0}, "structure_from_the_learned_potentials": {"cell_angstrom": [10.5, 10.5, 28.0], "elements": "O O Si O O Si O O O O Si Si O Si O O Si Si Si O Si O O O Si Si O O O O Si Si O O O O Si O O O O O Si O Si Si O Si O O O O Si O O O O O O O O Si O Si Si Si O O Si O O O O O Hf O O O O O O Hf Hf Hf Hf O Hf Hf O O O O O O O Hf O Hf O O O O O O Hf O Hf Hf O O Hf O Hf O O O O O Hf Hf Hf O O Hf O O O Hf O O O Hf Hf O O Hf O O O O Hf Hf O O O La Ca La O O O O Ca", "tags": "100111001101111001110010100101000110100000010100001100010110011111110101211221212111122111112222212112211222112221221111111122221112212212112222111111111", "positions_angstrom": [[0.721, 9.506, 13.099], [4.109, 6.675, 7.476], [1.584, 4.051, 7.999], [4.945, 0.409, 17.417], [0.608, 4.278, 11.932], [2.037, 4.391, 11.157], [2.352, 7.379, 5.723], [8.678, 5.124, 7.616], [5.676, 3.773, 10.732], [8.812, 3.31, 9.68], [1.629, 8.667, 6.444], [10.486, 5.226, 13.143], [4.204, 0.019, 12.924], [1.252, 9.229, 9.481], [9.235, 0.627, 11.821], [1.655, 8.47, 8.07], [7.398, 9.168, 8.532], [4.684, 9.244, 12.014], [9.163, 9.908, 10.76], [5.553, 2.155, 12.483], [3.836, 0.393, 6.301], [2.869, 3.189, 7.531], [3.679, 8.019, 12.42], [0.127, 3.354, 7.835], [3.894, 6.428, 12.253], [7.943, 5.652, 6.252], [7.91, 9.407, 5.432], [10.283, 9.93, 9.569], [6.96, 10.434, 7.612], [4.591, 9.65, 10.407], [5.672, 6.67, 7.896], [6.789, 10.482, 5.991], [5.194, 10.15, 5.751], [1.325, 8.223, 10.763], [8.666, 9.26, 14.302], [5.534, 3.272, 6.658], [0.444, 8.243, 12.15], [0.074, 8.82, 5.956], [6.182, 8.06, 8.592], [6.534, 6.389, 6.565], [7.602, 4.289, 5.38], [2.514, 9.981, 6.049], [3.943, 3.288, 6.302], [4.284, 1.676, 10.157], [9.007, 8.393, 6.158], [5.05, 1.165, 13.724], [3.984, 0.674, 7.907], [2.973, 6.073, 6.47], [8.116, 2.613, 7.283], [3.692, 1.853, 5.547], [3.169, 3.352, 11.75], [1.806, 4.218, 9.596], [9.042, 3.619, 8.131], [3.614, 4.779, 5.648], [7.008, 1.477, 5.347], [6.159, 8.819, 12.566], [8.846, 6.849, 5.605], [2.258, 10.472, 9.682], [7.592, 5.459, 10.978], [8.65, 8.45, 7.756], [5.913, 5.393, 8.864], [3.821, 0.3, 9.495], [0.358, 6.802, 12.897], [1.03, 3.251, 15.205], [4.593, 2.726, 11.291], [6.122, 5.302, 10.441], [8.909, 5.021, 13.165], [2.621, 5.857, 11.447], [7.038, 2.917, 6.117], [7.739, 9.731, 9.999], [1.665, 5.462, 7.221], [4.2, 2.126, 14.656], [0.48, 5.96, 22.647], [7.577, 1.668, 17.347], [9.903, 4.404, 18.131], [8.12, 7.701, 20.638], [5.399, 0.706, 20.833], [9.786, 2.518, 18.973], [8.164, 2.449, 22.592], [4.119, 5.517, 13.568], [0.474, 2.46, 22.652], [6.509, 9.038, 14.64], [6.782, 5.796, 16.253], [7.937, 2.75, 15.714], [4.319, 4.101, 14.942], [0.472, 9.462, 22.653], [6.872, 4.2, 22.22], [7.916, 7.799, 18.566], [9.466, 9.112, 18.484], [6.119, 6.964, 17.921], [4.809, 5.022, 16.625], [6.468, 3.91, 15.043], [8.12, 4.198, 20.634], [8.164, 9.446, 22.598], [5.399, 4.205, 20.83], [1.622, 7.711, 22.224], [0.149, 0.708, 20.836], [3.186, 0.651, 18.522], [2.87, 7.717, 20.637], [4.549, 2.239, 19.052], [6.644, 9.519, 19.015], [8.12, 0.697, 20.64], [5.399, 7.708, 20.832], [1.422, 10.167, 18.242], [5.274, 8.829, 17.484], [0.147, 7.71, 20.837], [4.284, 2.456, 21.119], [6.87, 7.701, 22.222], [9.989, 0.304, 16.013], [1.933, 2.088, 17.89], [1.62, 0.71, 22.227], [8.169, 5.945, 22.593], [9.535, 2.455, 21.121], [8.72, 2.085, 14.036], [5.723, 2.454, 22.647], [2.915, 9.462, 22.597], [6.326, 0.577, 14.497], [0.943, 1.93, 14.27], [6.374, 0.971, 18.698], [9.342, 8.812, 16.143], [10.041, 0.506, 13.844], [0.611, 4.659, 14.504], [1.152, 5.241, 18.025], [0.18, 1.158, 17.722], [2.871, 4.208, 20.634], [2.92, 5.96, 22.588], [2.918, 2.463, 22.595], [9.537, 5.954, 21.12], [9.317, 6.142, 19.062], [6.807, 6.929, 14.659], [7.215, 9.144, 16.618], [9.533, 9.457, 21.124], [6.869, 0.7, 22.224], [9.388, 8.471, 11.563], [5.727, 5.954, 22.644], [4.287, 5.957, 21.115], [4.8, 8.684, 15.621], [0.149, 4.205, 20.836], [8.524, 7.001, 16.793], [3.874, 9.237, 18.965], [1.625, 4.208, 22.222], [4.283, 9.458, 21.122], [5.722, 9.453, 22.65], [2.87, 0.714, 20.64], [0.597, 8.033, 16.32], [1.129, 7.708, 18.367], [3.068, 4.049, 17.993], [8.197, 3.186, 11.762], [5.197, 6.332, 11.277], [2.492, 3.686, 15.784], [8.255, 4.432, 16.863], [10.379, 2.996, 16.425], [7.796, 6.997, 12.547]]}, "structure_after_r2SCAN": {"cell_angstrom": [10.5, 10.5, 28.0], "elements": "O O Si O O Si O O O O Si Si O Si O O Si Si Si O Si O O O Si Si O O O O Si Si O O O O Si O O O O O Si O Si Si O Si O O O O Si O O O O O O O O Si O Si Si Si O O Si O O O O O Hf O O O O O O Hf Hf Hf Hf O Hf Hf O O O O O O O Hf O Hf O O O O O O Hf O Hf Hf O O Hf O Hf O O O O O Hf Hf Hf O O Hf O O O Hf O O O Hf Hf O O Hf O O O O Hf Hf O O O La Ca La O O O O Ca", "tags": "100111001101111001110010100101000110100000010100001100010110011111110101211221212111122111112222212112211222112221221111111122221112212212112222111111111", "positions_angstrom": [[0.826, 9.664, 13.051], [4.109, 6.675, 7.476], [1.584, 4.051, 7.999], [5.012, 0.375, 17.361], [0.784, 4.486, 11.972], [2.159, 4.513, 11.114], [2.352, 7.379, 5.723], [8.678, 5.124, 7.616], [5.784, 3.867, 10.835], [8.82, 3.283, 9.672], [1.629, 8.667, 6.444], [10.594, 5.424, 13.144], [4.27, 0.027, 13.083], [1.288, 9.279, 9.459], [9.261, 0.705, 11.791], [1.655, 8.47, 8.07], [7.398, 9.168, 8.532], [4.771, 9.396, 12.008], [9.206, 9.971, 10.743], [5.574, 2.094, 12.401], [3.836, 0.393, 6.301], [2.869, 3.189, 7.531], [3.762, 8.152, 12.273], [0.127, 3.354, 7.835], [3.996, 6.568, 12.135], [7.943, 5.652, 6.252], [7.91, 9.407, 5.432], [10.322, 9.989, 9.551], [6.96, 10.434, 7.612], [4.696, 9.898, 10.445], [5.672, 6.67, 7.896], [6.789, 10.482, 5.991], [5.194, 10.15, 5.751], [1.385, 8.289, 10.744], [8.718, 9.398, 14.257], [5.534, 3.272, 6.658], [0.549, 8.371, 12.145], [0.074, 8.82, 5.956], [6.182, 8.06, 8.592], [6.534, 6.389, 6.565], [7.602, 4.289, 5.38], [2.514, 9.981, 6.049], [3.943, 3.288, 6.302], [4.221, 1.885, 10.066], [9.007, 8.393, 6.158], [5.071, 1.273, 13.741], [3.984, 0.674, 7.907], [2.973, 6.073, 6.47], [8.116, 2.613, 7.283], [3.692, 1.853, 5.547], [3.271, 3.495, 11.799], [1.815, 4.184, 9.601], [9.042, 3.619, 8.131], [3.614, 4.779, 5.648], [7.008, 1.477, 5.347], [6.26, 8.999, 12.52], [8.846, 6.849, 5.605], [2.296, 10.519, 9.688], [7.736, 5.546, 10.831], [8.65, 8.45, 7.756], [5.913, 5.393, 8.864], [3.833, 0.435, 9.497], [0.583, 6.968, 12.95], [1.058, 3.375, 15.139], [4.65, 2.814, 11.273], [6.235, 5.368, 10.422], [9.019, 5.269, 13.034], [2.846, 5.966, 11.175], [7.038, 2.917, 6.117], [7.782, 9.711, 9.999], [1.665, 5.462, 7.221], [4.216, 2.275, 14.607], [0.494, 5.92, 22.566], [7.576, 1.656, 17.307], [9.858, 4.401, 17.947], [8.134, 7.661, 20.558], [5.414, 0.666, 20.753], [9.82, 2.548, 18.877], [8.178, 2.409, 22.512], [4.061, 5.732, 13.503], [0.489, 2.42, 22.571], [6.565, 9.123, 14.6], [6.869, 5.817, 16.075], [7.591, 2.602, 15.524], [4.299, 4.27, 14.818], [0.487, 9.422, 22.573], [6.886, 4.16, 22.139], [7.974, 7.721, 18.477], [9.505, 9.046, 18.389], [6.193, 6.942, 17.776], [4.868, 5.081, 16.512], [6.422, 4.037, 14.752], [8.134, 4.158, 20.554], [8.178, 9.406, 22.518], [5.413, 4.165, 20.749], [1.636, 7.671, 22.144], [0.164, 0.668, 20.755], [3.237, 0.628, 18.432], [2.884, 7.677, 20.557], [4.599, 2.211, 18.99], [6.679, 9.464, 18.944], [8.134, 0.657, 20.559], [5.413, 7.668, 20.751], [1.455, 10.202, 18.155], [5.329, 8.8, 17.416], [0.162, 7.67, 20.757], [4.298, 2.416, 21.038], [6.885, 7.661, 22.142], [10.107, 0.332, 15.936], [2.062, 2.097, 17.797], [1.634, 0.67, 22.147], [8.183, 5.905, 22.512], [9.549, 2.415, 21.041], [8.75, 2.19, 14.035], [5.737, 2.414, 22.566], [2.93, 9.422, 22.517], [6.385, 0.824, 14.595], [0.965, 2.092, 14.157], [6.423, 0.931, 18.663], [9.399, 8.85, 16.087], [10.106, 0.604, 13.802], [0.55, 4.801, 14.546], [1.123, 5.262, 17.971], [0.268, 1.248, 17.614], [2.885, 4.168, 20.553], [2.935, 5.92, 22.508], [2.932, 2.423, 22.515], [9.551, 5.914, 21.04], [9.255, 6.072, 18.979], [6.889, 7.066, 14.536], [7.279, 9.144, 16.545], [9.547, 9.417, 21.044], [6.883, 0.66, 22.144], [9.482, 8.56, 11.581], [5.741, 5.914, 22.563], [4.302, 5.917, 21.035], [4.858, 8.743, 15.539], [0.163, 4.165, 20.755], [8.594, 6.957, 16.672], [3.89, 9.172, 18.865], [1.639, 4.168, 22.142], [4.297, 9.418, 21.042], [5.736, 9.413, 22.57], [2.884, 0.674, 20.56], [0.646, 8.056, 16.231], [1.22, 7.714, 18.26], [3.076, 4.074, 17.91], [8.323, 3.338, 11.774], [5.418, 6.444, 11.33], [2.519, 3.836, 15.686], [8.187, 4.309, 16.65], [10.554, 3.041, 16.416], [7.796, 7.126, 12.394]]}, "run_times": ["melt and quench of 2 cells with the learned potential PET-MAD, 64 runs (153 atoms): 2,078 to 5,791 s each on 4 vCPUs (AMD EPYC, Intel Xeon).", "r²SCAN relaxation, 127 runs (153 atoms): 92 to 796 s each on 16 vCPUs (AMD EPYC, Intel Xeon).", "HSE06 single point, 4 runs (153 atoms): 467 to 1,190 s each on 16 vCPUs (AMD EPYC, Intel Xeon)."]}